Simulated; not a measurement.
{"formula": "La2BiH3", "space_group": "C2/m", "property": "band gap", "method": {"name": "HSE06, without phonons or spin–orbit coupling, but for the values that name the coupling", "program": "dft", "known_error": "In our tests on 56 compounds of Tl, Pb or Bi, HSE06 without spin–orbit coupling missed the measured gap by 0.5 eV on average, and was usually too wide."}, "notes": ["HSE06's band edges were sought on its k-mesh, at points where the ground state's bands lie at or near their edges, and where its own levels pointed to a narrower gap. So a place that symmetry doesn't fix is usually taken from those bands, and is only rough.", "The change that spin–orbit coupling makes to the gap is from HSE06 made self-consistent with it.", "In our tests on 16 gaps under 4 eV, HSE06 with the coupling was 0.2 eV narrower than measured on average, and it can be 1 eV narrower in an ionic crystal.", "Coordinates of k are in the reciprocal axes of the conventional cell.", "The remaining notes are on the crystal's structure and ground state.", "The ground state's two gaps alone don't show whether spin–orbit coupling has inverted the bands."], "values": {"band_gap_eV": 0.88, "gap_type": "indirect", "valence_top_at": "near k = (0, 0.08, 0)", "conduction_bottom_at": "near k = (1, 0.24, 0)", "least_direct_gap_eV": 1.09, "least_direct_gap_at": "near k = (0, 0.07, 0)", "band_gap_with_spin_orbit_eV": 0.6, "least_direct_gap_with_spin_orbit_eV": 0.78}, "structure": {"cell": {"a": 16.049, "b": 4.196, "c": 7.603, "beta": 114.85}, "sites": [["La", "4i", 0.0275, 0, 0.2656], ["La", "4i", 0.298, 0, 0.3173], ["Bi", "4i", 0.3666, 0, 0.9511], ["H", "4i", 0.0946, 0, 0.6198], ["H", "4i", 0.1921, 0, 0.4752], ["H", "4i", 0.4382, 0, 0.5873]], "relaxed_in": "r²SCAN", "starting_structure": "a calculated one from the Alexandria database"}, "ground_state": {"method": "r²SCAN", "program": "dft", "energy_above_hull_meV_per_atom": 11, "band_gap_eV": 0.78, "band_gap_with_spin_orbit_eV": 0.52, "magnetic_order": "none"}, "run_times": {"this_property": ["HSE06 single point with band energies, 3 runs (12 atoms): from 15 s (48 k-points, bands at 10 k-points) to 49 s (36 k-points, bands at 10 k-points) on 16 vCPUs, summing to 1.8 min.", "HSE06+SOC single point with band energies (12 atoms, 48 k-points, bands at 4 k-points): 4.0 min on 16 vCPUs (Intel Xeon).", "Together these used 93 vCPU-minutes."]}}